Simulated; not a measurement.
{"formula": "Na2CdHfO4", "space_group": "P2/m", "property": "refractive index and optical absorption", "method": {"name": "r²SCAN by independent particles, moved to HSE06's gap, without excitons, local fields, phonons or spin–orbit coupling", "program": "dft", "known_error": "In our tests on 54 crystals with direct gaps over 1.2 eV, it missed the refractive index measured below the gap by 3% on average, while Abbe numbers were about a quarter too high, and absorption near the edge was often only half the measured."}, "notes": ["The onsets share the error of HSE06's gap. In our tests on 31 oxides and halides of Zn, Cd, Ga, In, Ge, Sn or Sb, HSE06's gap was nearly always narrower than the measured one, by 0.55 eV on average.", "The remaining notes are on the crystal's structure and ground state.", "The gap in r²SCAN is typically 20 to 30% too narrow, by our tests."], "structure": {"cell": {"a": 5.754, "b": 3.225, "c": 5.801, "beta": 110.26}, "sites": [["Na", "1a", 0, 0, 0], ["Na", "1e", 0.5, 0.5, 0], ["Cd", "1f", 0, 0.5, 0.5], ["Hf", "1g", 0.5, 0, 0.5], ["O", "2m", 0.2704, 0, 0.7105], ["O", "2n", 0.2911, 0.5, 0.2847]], "relaxed_in": "r²SCAN", "starting_structure": "a calculated one from the Alexandria database"}, "values": {"refractive_index_at_long_wavelengths": 1.89, "electronic_permittivity": 3.56, "refractive_index_at_589_nm": 1.92, "refractive_index_at_589_nm_by_polarisation": {"nearly perpendicular to the ab plane": 1.85, "along b": 1.95, "at 9° from a": 1.97}, "birefringence_at_long_wavelengths": 0.111, "birefringence_at_589_nm": 0.123, "abbe_number": 34, "onset_of_direct_absorption_at_1_per_μm_eV": 4.6, "onset_above_band_gap_eV": 0.74, "onset_of_direct_absorption_at_10_per_μm_eV": 5.27, "direct_absorption_at_589_nm_per_μm": 0, "efficiency_of_an_ideal_solar_cell_0.5_μm_thick_by_direct_absorption_percent": 0.0}, "ground_state": {"method": "r²SCAN", "program": "dft", "energy_above_hull_meV_per_atom": 52, "magnetic_order": "none"}, "notes_on_the_results": {"notes": ["Every transition is moved up by 0.95 eV, which makes the least direct gap 4.30 eV, as in HSE06. The band gap in HSE06 is 3.85 eV, and without phonons nothing is absorbed between the two.", "The transition across r²SCAN's least direct gap, at Γ, is forbidden or nearly so: its Kane energy 2|p|²/m is under 0.01 eV. The first transition at that point whose mean Kane energy is 1 eV or more lies 0.54 eV higher.", "Some polarisation reaches 1 per μm at 4.50 eV, and at 4.90 eV all of them do, a spread of 0.39 eV. The first polarisation lies along a and the last at 33° from c, 78° apart.", "Up to 11 eV, the mean ε₂, smoothed by 0.1 eV, has peaks of 4.2 at 8.0 eV and 3.6 at 9.3 eV."]}, "run_times": {"this_property": ["HSE06 single point (8 atoms, 96 k-points): 15 s on 16 vCPUs (Intel Xeon).", "r²SCAN single point with independent-particle optics (8 atoms, 144 k-points, 72-point k-mesh for the optics, 73 bands, k·p interpolation between the k-points): 38 s on 4 vCPUs (Intel Xeon).", "r²SCAN single point with independent-particle optics (8 atoms, 144 k-points, 1 k-point for the optics, 18 empty bands): 16 s on 4 vCPUs (Intel Xeon).", "Together these used 7.6 vCPU-minutes."]}}